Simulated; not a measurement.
{"formula": "Hf2CoRhSb2", "space_group": "Pm", "property": "Mössbauer parameters", "of": {"nucleus": "121Sb"}, "method": {"name": "r²SCAN", "program": "dft", "known_error": "In our tests its isomer shifts missed 16 measured ones by 0.5 mm/s on average, and its quadrupole couplings missed 83 measured ones of various elements, three of them Sb's, by 10% in the median."}, "notes": ["The parameters are for atoms at rest. Velocities are for the γ ray of 37.13 keV. The coupling is eQVzz, for the ground level's tabulated quadrupole moment Q of −543 mb (Stone, IAEA, INDC(NDS)-0833, 2021). A site's number counts its element's sites in the structure's order.", "The isomer shift is against InSb, from the density at the nucleus by a straight line that is fitted to the measured shifts of 16 sites. In our tests that line put InSb itself at +0.47 mm/s, and not at zero. How well it ranks similar crystals hasn't been tested.", "Spin–orbit coupling is left out, which can move the gradients at and beside Hf and Sb. In our tests it moved some heavy elements' by next to nothing, and Bi's in Bi₂Se₃ by over half.", "The remaining notes are on the crystal's structure and ground state.", "r²SCAN puts the magnetic metals Cr, Fe and Co too low in energy beside many of their compounds, so one that has been made can seem unstable, most of all where that element is among its competing phases."], "caution": "The crystal's structure or ground state is in some doubt; see the notes after the results.", "structure": {"cell": {"a": 7.542, "b": 4.346, "c": 14.427, "beta": 99.87}, "sites": [["Hf", "1a", 0, 0, 0], ["Hf", "1a", 0.2437, 0, 0.7507], ["Hf", "1a", 0.4927, 0, 0.5021], ["Hf", "1a", 0.7469, 0, 0.2442], ["Hf", "1b", 0.0043, 0.5, 0.5034], ["Hf", "1b", 0.2463, 0.5, 0.2444], ["Hf", "1b", 0.5009, 0.5, 0.0029], ["Hf", "1b", 0.7574, 0.5, 0.7548], ["Co", "1a", 0.186, 0, 0.565], ["Co", "1a", 0.6872, 0, 0.062], ["Co", "1a", 0.9397, 0, 0.8154], ["Co", "1b", 0.1864, 0.5, 0.0612], ["Rh", "1a", 0.4334, 0, 0.3096], ["Rh", "1b", 0.4369, 0.5, 0.8145], ["Rh", "1b", 0.6868, 0.5, 0.5657], ["Rh", "1b", 0.9363, 0.5, 0.3101], ["Sb", "1a", 0.1237, 0, 0.3797], ["Sb", "1a", 0.3715, 0, 0.1191], ["Sb", "1a", 0.633, 0, 0.8787], ["Sb", "1a", 0.8815, 0, 0.6297], ["Sb", "1b", 0.1202, 0.5, 0.8782], ["Sb", "1b", 0.3669, 0.5, 0.6253], ["Sb", "1b", 0.6241, 0.5, 0.3756], ["Sb", "1b", 0.8733, 0.5, 0.1193]], "relaxed_in": "r²SCAN", "starting_structure": "a calculated one from the Open Quantum Materials Database"}, "values": {"sites": {"Sb1": {"isomer_shift_mm_per_s": 2.84, "quadrupole_coupling_mm_per_s": -1.26, "Vzz_1e21_V_per_m2": 2.87, "asymmetry": 0.04, "Vzz_axis": "along c (towards a neighbouring Co)"}, "Sb2": {"isomer_shift_mm_per_s": 2.99, "quadrupole_coupling_mm_per_s": 0.69, "Vzz_1e21_V_per_m2": -1.59, "asymmetry": 0.77, "Vzz_axis": "towards a neighbouring Rh"}, "Sb3": {"isomer_shift_mm_per_s": 2.9, "quadrupole_coupling_mm_per_s": -0.65, "Vzz_1e21_V_per_m2": 1.48, "asymmetry": 0.15, "Vzz_axis": "at 84° to its shortest bond (to Co)"}, "Sb4": {"isomer_shift_mm_per_s": 2.91, "quadrupole_coupling_mm_per_s": -0.84, "Vzz_1e21_V_per_m2": 1.91, "asymmetry": 0.54, "Vzz_axis": "at 49° to its shortest bond (to Co)"}, "Sb5": {"isomer_shift_mm_per_s": 2.97, "quadrupole_coupling_mm_per_s": -0.88, "Vzz_1e21_V_per_m2": 2.01, "asymmetry": 0.7, "Vzz_axis": "along b"}, "Sb6": {"isomer_shift_mm_per_s": 2.92, "quadrupole_coupling_mm_per_s": 0.98, "Vzz_1e21_V_per_m2": -2.22, "asymmetry": 0.43, "Vzz_axis": "at 85° to its shortest bond (to Co)"}, "Sb7": {"isomer_shift_mm_per_s": 2.77, "quadrupole_coupling_mm_per_s": -0.68, "Vzz_1e21_V_per_m2": 1.55, "asymmetry": 0.13, "Vzz_axis": "at 86° to its shortest bond (to Rh)"}, "Sb8": {"isomer_shift_mm_per_s": 2.98, "quadrupole_coupling_mm_per_s": 0.38, "Vzz_1e21_V_per_m2": -0.87, "asymmetry": 0.71, "Vzz_axis": "at 66° to its shortest bond (to Co)"}}, "mean_isomer_shift_mm_per_s": 2.91}, "ground_state": {"method": "r²SCAN", "program": "dft", "energy_above_hull_meV_per_atom": 13, "magnetic_order": "none"}, "notes_on_the_results": {"notes": ["By Löwdin's projections, Sb1's valence shell holds 1.46 s and 3.68 p electrons, of which the p orbital along the axis of Vzz holds 1.22 electrons, and the two across it 1.23 each on average; Sb5's valence shell holds 1.46 s and 3.71 p electrons, of which the p orbital along the axis of Vzz holds 1.23 electrons, and the two across it 1.24 each on average; Sb6's valence shell holds 1.46 s and 3.69 p electrons, of which the p orbital along the axis of Vzz holds 1.24 electrons, and the two across it 1.23 each on average. These counts move charge from anions to cations, so they compare only between sites with like neighbours, and to about 0.03 electron. In our tests an imbalance of under 0.2 electron followed the gradient poorly. In a few test crystals an s electron was worth about −19 mm/s of shift, and a p electron +1.", "The remaining notes are on the crystal's structure and ground state.", "Without spin–orbit coupling, a narrow gap in r²SCAN of a compound of Sb, Te, Hg or Tl can be too wide as well as too narrow."]}, "run_times": {"this_property": ["r²SCAN single point with electric field gradients (24 atoms, 80 k-points): 61 s on 16 vCPUs (AMD EPYC).", "r²SCAN single point (24 atoms, 80 k-points): 66 s on 16 vCPUs (AMD EPYC).", "Together these used 34 vCPU-minutes."]}}